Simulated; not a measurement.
{"reaction": "MoOF4 + SiH4 → Mo(O)HF3 + SiH3F", "what": "Exchange of F in tetrafluorooxomolybdenum with SiH4, giving the hydride and SiH3–F, in the gas", "about": "Each species is calculated as one uncharged molecule in vacuum, in its lowest form found, whatever its form in a real solid, liquid or vapour. Molecules are chosen to fill series, and some have never been made.", "series": ["Exchange of X in Mo(O)X4 with SiH4, giving the hydride and SiH3–X, in the gas", "Exchange of F in MoOF4 with a co-reactant, in the gas"], "method": {"program": "The DFT code, in Gaussian basis sets, with all electrons and scalar relativity (X2C).", "structures": "Shapes, conformers and spins were searched with the learned potential OrbMol-v2. The lowest few of each spin were then relaxed in PBE0-D3(BJ), which also gave the harmonic vibrations. That used x2c-TZVPPall on C and H, and the energies' basis on other atoms.", "energies": "Single points on those structures, each with a search for lower electronic states, in x2c-TZVPPall (quadruple zeta from K on) with added diffuse functions, and with no counterpoise correction. Open shells are unrestricted, and so is a singlet where that lowers it. Each species has the spin that is lowest in ωB97M-V, which is the main method. ωB97M(2) is a double hybrid.", "CCSD(T)": "On restricted Hartree–Fock orbitals, in x2c-TZVPPall, plus MP2's change on going to x2c-QZVPPall with added diffuse functions. Hf to Hg instead have cc-pwCVTZ-PP and cc-pwCVQZ-PP, with core potentials. The valence is correlated, with any shells just under it, and the rest is frozen. It isn't extrapolated to a complete basis.", "thermal_terms": "An ideal gas at 1 bar, of rigid rotors with PBE0-D3(BJ)'s unscaled harmonic vibrations. The entropy of modes under about 100 cm⁻¹ is damped by Grimme's formula. Only one conformer counts, so entropies and free energies of floppy molecules are rough. All the methods share these terms, and the spin–orbit shift.", "charges_and_bond_orders": "Intrinsic charges and spin populations come from the DFT code's own form of intrinsic atomic orbitals, and bond orders are Wiberg–Mayer indices in similar orbitals.", "spin_orbit_coupling": "Its shift is that of self-consistent two-component PBE0, in a triple-zeta basis with spin–orbit core potentials on heavy atoms. A light degenerate radical has its first-order lowering instead, and a free F, Cl or Br atom has its hydride's shift plus that lowering (an atom's from the DFT code's built-in PBE atom)."}, "check_against_measurements": "This reaction counts as unchecked, as the check had too few cases like it. On 30 measured exchange enthalpies (nearly all the mean, per ligand, of replacing all of a centre's halides, methyls or hydrides with HF or water), ωB97M-V is off by a mean of 5 kJ/mol (11%), and passes the marks that were set beforehand.", "check_of_the_search": "Of 139 random reactions that were searched again, with 2.5 times the effort and other random starts, 0 of 263 species and 2 of 32 saddles came out over 4 kJ/mol lower. The largest fall in a barrier was 41 kJ/mol (13%). The reaction enthalpies moved by a mean of 0.1 kJ/mol (0.04%). That leaves out 1 whose repeat hadn't ended.", "products_less_reactants": {"enthalpy_at_298_K_kJ_per_mol": {"ωB97M-V": -9.5, "PBE0-D3(BJ)": -1.2, "r²SCAN-D4": 11.7, "ωB97M(2)": -1.8, "CCSD(T)": -17.9}, "agreement": "The 5 values disagree on its sign. They span 30 kJ/mol, or 312% of ωB97M-V's.", "its_parts_kJ_per_mol": {"ωB97M-V electronic energy": -11.4, "spin–orbit shift": -0.1, "PBE0-D3(BJ) zero-point energy": 3.7, "heating to 298 K": -1.7}, "PBE0-D3(BJ)_entropy_at_298_K_J_per_mol_K": 29, "ωB97M-V_Gibbs_energy_at_1_bar_kJ_per_mol": {"298 K": -18, "500 K": -24, "700 K": -30}, "D3(BJ)_dispersion's_part_of_PBE0's_value_kJ_per_mol": 0.3}, "barrier": {"path": "One step, in the reactant's spin, in which one molecule of silane passes a hydrogen to the centre and takes the ligand, through a four-membered ring. No other mechanism was searched, and one may be faster.", "search": "It's the lowest found in 16 tries with the learned potential OrbMol-v2, refined in PBE0-D3(BJ). It was followed downhill to both sides in PBE0-D3(BJ) too.", "check_against_measurements": "This kind of step is unchecked, as the check had no such case. A check on 9 measured activation energies (of β-hydride elimination from alkyls of B, Al and Ga, and of the decay of SiH4, Si2H6 and GeH4) missed its marks, as only 5 gave a saddle in PBE0. With ωB97M-V added for such saddles, 9 of the same cases give one, and ωB97M-V is off by a mean of 10 kJ/mol (6.3%), and most on Si2H6, whose saddle lies under its products. Its changes between like molecules are 83% off, and too few are clear for a verdict.", "from_the_separate_reactants_to_the_saddle_without_tunnelling": {"enthalpy_at_298_K_kJ_per_mol": {"ωB97M-V": 93.7, "PBE0-D3(BJ)": 88.8, "r²SCAN-D4": 86.7, "ωB97M(2)": 91.4, "CCSD(T)": 87.1}, "agreement": "The 5 values agree on its sign. They span 7 kJ/mol, or 7% of ωB97M-V's.", "its_parts_kJ_per_mol": {"ωB97M-V electronic energy": 89.8, "spin–orbit shift": 0.0, "PBE0-D3(BJ) zero-point energy": 7.4, "heating to 298 K": -3.5}, "PBE0-D3(BJ)_entropy_at_298_K_J_per_mol_K": -135, "ωB97M-V_Gibbs_energy_at_1_bar_kJ_per_mol": {"298 K": 134, "500 K": 162, "700 K": 190}, "D3(BJ)_dispersion's_part_of_PBE0's_value_kJ_per_mol": -11.1}, "saddle_in_PBE0-D3(BJ)": {"imaginary_wavenumber_cm⁻¹": 284, "breaking": [{"bond": "Si–H", "length_Å": 1.669, "order": 0.47}, {"bond": "Mo–F", "length_Å": 2.097, "order": 0.32}], "forming": [{"bond": "Mo–H", "length_Å": 1.9, "order": 0.32}, {"bond": "F–Si", "length_Å": 1.848, "order": 0.32}], "moving_hydrogen's_intrinsic_charge_e": -0.23, "centre's_intrinsic_charge_e": 2.05, "atoms_Å": "Mo 0.000 0.000 0.000; O 0.821 -1.163 -0.822; F -1.018 -0.990 1.160; F 1.584 -0.293 1.342; F 0.849 1.521 -0.562; F -1.469 0.409 -0.989; Si 1.200 0.914 2.687; H -0.023 1.077 1.565; H 2.202 1.912 2.267; H 1.682 -0.123 3.631; H 0.183 1.638 3.523"}}, "rates": {"method": "Transition-state theory for this one path, with no tunnelling or recrossing, for a free precursor molecule in 100 Pa of the co-reactant. It's capped where the step or its reverse would outrun the collisions of hard spheres 5 Å across. It's the forward rate alone, in the high-pressure limit, so a small molecule at a reactor's pressure can be far slower, and a surface far faster. The rates aren't checked against measurements, and an error of 10 kJ/mol changes one 8-fold at 300 °C. The methods share their entropies, whose error can be tenfold too, and isn't in the spread.", "200 °C": {"log10_of_the_rate_per_s": {"ωB97M-V": -7.5, "PBE0-D3(BJ)": -6.9, "r²SCAN-D4": -6.7, "ωB97M(2)": -7.2, "CCSD(T)": -6.8}, "spread_across_methods_in_powers_of_ten": 0.8, "in_ωB97M-V": {"set_by": "the saddle", "ΔH_kJ_per_mol": 94, "log10_of_the_prefactor_of_exp(−ΔH/RT)_per_s": 2.9}}, "300 °C": {"log10_of_the_rate_per_s": {"ωB97M-V": -5.6, "PBE0-D3(BJ)": -5.2, "r²SCAN-D4": -5.0, "ωB97M(2)": -5.4, "CCSD(T)": -5.0}, "spread_across_methods_in_powers_of_ten": 0.6, "in_ωB97M-V": {"set_by": "the saddle", "ΔH_kJ_per_mol": 94, "log10_of_the_prefactor_of_exp(−ΔH/RT)_per_s": 3.0}}, "400 °C": {"log10_of_the_rate_per_s": {"ωB97M-V": -4.3, "PBE0-D3(BJ)": -3.9, "r²SCAN-D4": -3.8, "ωB97M(2)": -4.1, "CCSD(T)": -3.8}, "spread_across_methods_in_powers_of_ten": 0.5, "in_ωB97M-V": {"set_by": "the saddle", "ΔH_kJ_per_mol": 95, "log10_of_the_prefactor_of_exp(−ΔH/RT)_per_s": 3.1}}}, "species": [{"species": "MoOF4", "name": "tetrafluorooxomolybdenum", "formula": "F4MoO", "spin": "singlet", "starts_relaxed": {"by the learned potential": 16, "by DFT, until clearly higher": 3}, "in_PBE0-D3(BJ)": {"bonds_to_the_centre": [{"ligand": "O", "count": 1, "distances_Å": {"Mo–O": 1.636}, "bond_order": 2.0, "relaxed_force_constant_N_per_m": 984, "ligand's_intrinsic_charge_e": -0.4}, {"ligand": "F", "count": 4, "distances_Å": {"Mo–F": 1.833}, "bond_order": 0.76, "relaxed_force_constant_N_per_m": 451, "ligand's_intrinsic_charge_e": -0.44}], "angles_degrees": {"F–Mo–F": [86, 149], "F–Mo–O": [105, 106]}, "centre's_charge_e": {"intrinsic": 2.17, "Bader": 3.05}, "dipole_moment_D": 0.14, "highest_filled_level_eV": -11.95, "orbital_gap_eV": 6.98, "zero_point_energy_kJ_per_mol": 34.2, "entropy_at_298_K_J_per_mol_K": 335, "strongest_harmonic_infrared_bands_[cm⁻¹,km/mol]": [[241, 36], [265, 11], [305, 16], [730, 618], [1117, 136]], "atoms_Å": "Mo 0.000 0.000 0.000; O 0.064 -0.917 -1.353; F -1.021 -0.949 1.190; F 1.433 -0.521 1.017; F 0.984 1.500 -0.378; F -1.471 1.074 -0.206"}}, {"species": "SiH4", "name": "silane", "formula": "H4Si", "smiles": "[SiH4]", "spin": "singlet"}, {"species": "Mo(O)HF3", "name": "trifluorohydridooxomolybdenum", "formula": "HF3MoO", "spin": "singlet", "starts_relaxed": {"by the learned potential": 16, "by DFT, until clearly higher": 3}, "in_PBE0-D3(BJ)": {"bonds_to_the_centre": [{"ligand": "O", "count": 1, "distances_Å": {"Mo–O": 1.643}, "bond_order": 1.96, "relaxed_force_constant_N_per_m": 958, "ligand's_intrinsic_charge_e": -0.43}, {"ligand": "H", "count": 1, "distances_Å": {"Mo–H": 1.686}, "bond_order": 0.78, "relaxed_force_constant_N_per_m": 225, "ligand's_intrinsic_charge_e": -0.14}, {"ligand": "F", "count": 3, "distances_Å": {"Mo–F": 1.834}, "bond_order": 0.79, "relaxed_force_constant_N_per_m": 451, "ligand's_intrinsic_charge_e": -0.44}], "angles_degrees": {"F–Mo–F": [91, 150], "F–Mo–H": [78, 132], "F–Mo–O": [102, 121], "H–Mo–O": [107]}, "centre's_charge_e": {"intrinsic": 1.91, "Bader": 2.76}, "dipole_moment_D": 0.3, "highest_filled_level_eV": -10.01, "orbital_gap_eV": 5.49, "zero_point_energy_kJ_per_mol": 47.7, "entropy_at_298_K_J_per_mol_K": 329, "strongest_harmonic_infrared_bands_[cm⁻¹,km/mol]": [[610, 38], [716, 276], [749, 102], [1107, 154], [1991, 74]], "atoms_Å": "Mo 0.000 0.000 0.000; O -0.895 -1.000 -0.947; H 1.611 -0.455 -0.199; F 0.593 1.245 -1.209; F -0.803 1.311 1.015; F 0.283 -1.033 1.489"}}, {"species": "SiH3F", "name": "fluorosilane", "formula": "H3FSi", "spin": "singlet", "starts_relaxed": {"by the learned potential": 16, "by DFT, until clearly higher": 3}, "in_PBE0-D3(BJ)": {"bonds_to_the_centre": [{"ligand": "H", "count": 3, "distances_Å": {"Si–H": 1.481}, "bond_order": 0.93, "relaxed_force_constant_N_per_m": 290, "ligand's_intrinsic_charge_e": -0.15}, {"ligand": "F", "count": 1, "distances_Å": {"Si–F": 1.601}, "bond_order": 0.66, "relaxed_force_constant_N_per_m": 518, "ligand's_intrinsic_charge_e": -0.57}], "angles_degrees": {"F–Si–H": [108], "H–Si–H": [111]}, "centre's_charge_e": {"intrinsic": 1.01, "Bader": 2.88}, "dipole_moment_D": 1.3, "highest_filled_level_eV": -9.79, "orbital_gap_eV": 9.32, "zero_point_energy_kJ_per_mol": 71.4, "entropy_at_298_K_J_per_mol_K": 239, "strongest_harmonic_infrared_bands_[cm⁻¹,km/mol]": [[717, 103], [871, 65], [954, 155], [979, 183], [2250, 287]], "atoms_Å": "Si 0.000 0.000 0.000; H 0.004 1.118 -0.970; H -0.949 0.270 1.104; H 1.362 -0.237 0.529; F -0.480 -1.324 -0.762"}}], "run_times": ["search over shapes, conformers and spins, with the learned potential OrbMol-v2, 4 runs (5 to 6 atoms): 10 to 16 s each on 4 vCPUs (AMD EPYC, Intel Xeon).", "PBE0-D3(BJ) relaxations and vibrations, in the DFT code, 4 runs (5 to 6 atoms): 10 to 213 s each on 4 vCPUs (AMD EPYC).", "single points in four functionals, with PBE0's charges and bond orders, in the DFT code, 4 runs (5 to 6 atoms): 12 to 35 s each on 4 vCPUs (AMD EPYC).", "PBE0 single points without and with spin–orbit coupling, in the DFT code, 5 runs (5 to 11 atoms): 2 to 11 s each on 4 vCPUs (AMD EPYC).", "CCSD(T) in a triple-zeta basis, and MP2 in a quadruple-zeta one, in the DFT code, 2 runs (6 atoms): 25 to 38 s each on 8 vCPUs (AMD EPYC).", "CCSD(T) in a triple-zeta basis, and MP2 in a quadruple-zeta one, in the DFT code, 2 runs (5 atoms): 4 to 5 s each on 4 vCPUs (AMD EPYC).", "search for the saddle point, with the learned potential OrbMol-v2 (11 atoms): 192 s on 4 vCPUs (AMD EPYC).", "PBE0-D3(BJ) saddle search and vibrations, in the DFT code (11 atoms): 317 s on 8 vCPUs (AMD EPYC).", "single points in four functionals, with PBE0's charges and bond orders, in the DFT code (11 atoms): 60 s on 8 vCPUs (AMD EPYC).", "CCSD(T) in a triple-zeta basis, and MP2 in a quadruple-zeta one, in the DFT code (11 atoms): 87 s on 16 vCPUs (AMD EPYC)."]}